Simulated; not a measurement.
{"formula": "Fe2SeS3", "space_group": "Pm", "property": "dielectric response", "method": {"name": "r²SCAN perturbation theory, at 0 K", "program": "dft"}, "notes": ["In our tests on crystals that have gaps under 1.5 eV and no Pb or Bi, the electronic permittivity was up to 40% off.", "The indices and the reflectance, at normal incidence, hold well below the gap and above the vibrations, and the polarisability is by Clausius and Mossotti's relation. A single permittivity is a mean over directions, and the single index and the reflectance follow from the mean electronic permittivity. The principal indices are listed lowest first, and the birefringence is their spread.", "Tensors have x along a and y in the plane of a and b, and a Born tensor is that of the atom at its site's listed position, with a row for each direction of the field. An element's sites are numbered in the structure's order.", "The listed frequencies are harmonic, at Γ and transverse, with each degenerate set given once. Stability away from Γ wasn't calculated.", "The static permittivity is for a cell that keeps its shape, so it leaves out any part from a piezoelectric strain."], "caution": "Some of these results are doubtful; see the notes after them.", "values": {"static_permittivity": 20.3, "electronic_permittivity": 16.3, "ionic_permittivity": 4.09, "refractive_index": 4.03, "principal_refractive_indices": [3.799, 4.045, 4.239], "birefringence": 0.44, "reflectance_below_the_gap": 0.363, "electronic_polarisability_Å3_per_formula_unit": 17.0, "static_permittivity_tensor": [[22.7, 0, -0.2], [0, 16.6, 0], [-0.2, 0, 21.8]], "electronic_permittivity_tensor": [[17.9, 0, -0.4], [0, 14.4, 0], [-0.4, 0, 16.5]], "born_charges_e": [{"site": "Fe1", "mean": -3.67, "tensor": [[-3.88, 0, 0.37], [0, -2.91, 0], [0.71, 0, -4.2]]}, {"site": "Fe2", "mean": -3.75, "tensor": [[-3.9, 0, -0.43], [0, -2.92, 0], [-0.73, 0, -4.43]]}, {"site": "Se", "mean": 1.95, "tensor": [[1.99, 0, 0.41], [0, 1.61, 0], [0.47, 0, 2.25]]}, {"site": "S1", "mean": 1.83, "tensor": [[1.92, 0, 0.35], [0, 1.45, 0], [0.42, 0, 2.12]]}, {"site": "S2", "mean": 1.78, "tensor": [[2.0, 0, -0.31], [0, 1.4, 0], [-0.54, 0, 1.93]]}, {"site": "S3", "mean": 1.86, "tensor": [[1.87, 0, -0.4], [0, 1.37, 0], [-0.33, 0, 2.34]]}], "infrared_active_frequencies_cm-1": [186, 222, 261, 263, 280, 294, 307, 314, 342, 344, 367, 386, 388, 394, 428], "permittivity_that_each_adds": [0.04, 0.18, 0.0, 0.25, 0.26, 0.09, 0.23, 0.0, 0.7, 0.02, 0.28, 0.64, 0.43, 0.76, 0.2], "other_optical_frequencies_cm-1": [], "highest_polar_longitudinal_frequency_cm-1": 448}, "structure": {"cell": {"a": 4.528, "b": 3.431, "c": 5.496, "beta": 90.92}, "sites": [["Fe", "1a", 0, 0, 0], ["Fe", "1b", 0.4854, 0.5, 0.5123], ["Se", "1a", 0.7895, 0, 0.382], ["S", "1a", 0.2037, 0, 0.6358], ["S", "1b", 0.2919, 0.5, 0.1292], ["S", "1b", 0.7, 0.5, 0.8816]], "relaxed_in": "r²SCAN", "starting_structure": "a calculated one from the Open Quantum Materials Database"}, "ground_state": {"method": "r²SCAN", "program": "dft", "energy_above_hull_meV_per_atom": 31, "magnetic_order": "none"}, "notes_on_the_results": {"notes": ["The k-mesh may be coarse for the vibrations. It wasn't refined further, since a small error in their forces would change the static permittivity by under 4%.", "The least direct gap is only 1.46 eV in r²SCAN, whose gaps are usually too narrow, so the electronic permittivity and the figures that grow with it may be too large. In our tests r²SCAN's ε∞ was 7% above measurement in GaAs, but 29% in Cu₂O, whose band edge has d states.", "Of the 4.09 that the ions add to the mean permittivity, 0.76 comes from the vibration at 394 cm⁻¹ (kinetic energy 66% S and 31% Fe), 0.70 from that at 342 cm⁻¹ (54% S and 42% Fe) and 0.64 from that at 386 cm⁻¹ (55% Fe and 42% S). The lowest vibration that adds 0.1 or more is at 222 cm⁻¹ (43% Se, 37% Fe and 21% S), and adds 0.18. The polar vibrations' mean frequency, weighted by what each adds and taken over inverse squares, is 338 cm⁻¹.", "The lowest optical vibration's kinetic energy is 57% Fe, 29% Se and 14% S, and the highest one's 90% S.", "The remaining notes are on the crystal's structure and ground state.", "At its size, the gap in r²SCAN is typically 20 to 40% too narrow, by our tests, and can be under half the real one."], "on_the_method": {"known_error": "In our tests against measurements, in r²SCAN, electronic permittivities over 5, in transition metals' compounds, were typically 16% too high (12 crystals), and static ones from 20 to 40 were 16% off (20, mostly measured at room temperature)."}}, "run_times": {"this_property": ["r²SCAN DFPT Γ-point phonons, permittivity and Born charges with their ground state (6 atoms, 240 k-points, further k-points of its own for the field's response): 73 s on 16 vCPUs (Intel Xeon)."]}}